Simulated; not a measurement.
{"formula": "La8AuIn2", "space_group": "C2/m", "property": "Bader charges", "method": {"name": "r²SCAN, with Bader's analysis of the density", "program": "our DFT code", "known_error": "In our tests on over 100 crystals, our DFT code's and VASP's mean charges of an element differed by 0.01 e in the median, and by about 0.3 e at most, in perchlorates, where our DFT code's match a calculation with all the electrons."}, "notes": ["A Bader charge is not an oxidation state: in a salt it's usually smaller, and in an alloy it also counts how the atoms share the space.", "Our own script averages the atoms' charges, and gives any maximum of the density on a bond between two like atoms of a non-metal or metalloid to those atoms.", "Electrons between the atoms, as in an electride, count as an atom's unless the density has a maximum there.", "The values leave out spin–orbit coupling."], "values": {"mean_charges_e": {"La": 0.7, "Au": -2.12, "In": -1.74}, "mean_basin_volumes_Å3": {"La": 30.5, "Au": 36.5, "In": 39.7}}, "structure": {"cell": {"a": 19.295, "b": 5.545, "c": 6.977, "beta": 105.53}, "sites": [["La", "4i", 0.0937, 0, 0.4394], ["La", "4i", 0.1566, 0, 0.9514], ["La", "4i", 0.2892, 0, 0.7506], ["La", "4i", 0.4905, 0, 0.2236], ["Au", "2a", 0, 0, 0], ["In", "4i", 0.3221, 0, 0.2986]], "relaxed_in": "r²SCAN", "starting_structure": "a calculated one from the Alexandria database"}, "ground_state": {"method": "r²SCAN", "program": "our DFT code", "energy_above_hull_meV_per_atom": 34, "magnetic_order": "none"}, "run_times": {"this_property": ["Our DFT code, r²SCAN single point with Bader charges (11 atoms, 240 k-points): 19 s on 16 vCPUs (AMD EPYC)."]}}